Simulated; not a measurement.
{"formula": "Mg2GeS4", "space_group": "Pnma", "property": "point defect", "of": {"defect": "Li on Mg's site", "site": ["Mg", "4c", 0.2307, 0.25, 0.4957]}, "method": {"name": "HSE06 supercell at one k-point, with the atoms held where r²SCAN left them after a search in PBEsol, and corrected for its size", "program": "VASP 6.6.1, with our DFT code for the band gap and the permittivities, and pydefect 0.10.1 for the correction", "known_error": "Only two deep acceptors' levels were checked, which were 0.06 and 0.13 eV deeper than measured."}, "notes": ["This Li has no valence electron left to give once the defect's charge is −1, so at +1 the further holes are on the host's atoms. Only the nearest neighbours are listed, so longer bonds may be left out.", "The remaining notes are on the crystal's structure and ground state.", "The gap in r²SCAN is typically 20 to 30% too narrow, by our tests."], "caution": "Some of these results are doubtful; see the notes after them.", "values": {"host_band_gap_eV": 3.5, "stable_charges": [1, -1], "transition_levels": [{"charges": "+1/-1", "above_valence_band_eV": 0.76, "below_conduction_band_eV": 2.74}]}, "structure": {"cell": {"a": 12.83, "b": 7.463, "c": 6.024}, "sites": [["Mg", "4a", 0, 0, 0], ["Mg", "4c", 0.2307, 0.25, 0.4957], ["Ge", "4c", 0.4107, 0.25, 0.913], ["S", "4c", 0.0685, 0.25, 0.744], ["S", "4c", 0.4075, 0.25, 0.2763], ["S", "8d", 0.167, 0.5179, 0.2492]], "relaxed_in": "r²SCAN", "starting_structure": "a calculated one from the Materials Project"}, "ground_state": {"method": "r²SCAN", "program": "our DFT code", "energy_above_hull_meV_per_atom": 0, "magnetic_order": "none"}, "notes_on_the_results": {"notes": ["Charges from +3 to −1 were calculated, in a supercell of 56 atoms whose images lie 9.6 Å apart. There, at one mean-value k-point, away from Γ, VASP relaxed 16 defect structures with PBEsol, and then, with r²SCAN, the best at each charge that the defect held. A relaxation stops, often at its first step in the second functional, once it is predicted to gain under 4 meV more in the first or 8 meV in the second, and that gain is counted. One that runs out of steps may have up to 50 meV left. The size correction (after Kumagai and Oba) uses a static permittivity of 8.8 to 10.0 by axis. Of two sites it is on the one that is lowest at a charge of −1, by 0.11 eV in PBEsol. Its other charges were started only there, and on another site its levels may differ.", "VASP then ran HSE06 on four of the defect's structures and on the perfect cell, with the atoms held. Those are the states that were stable in r²SCAN or might become so, and the hybrid hasn't tested any other charge. The valence-band top is the perfect cell's highest level, moved by r²SCAN's step from its k-point to the true top, and the gap of 3.5 eV is HSE06's by our DFT code.", "As the Fermi level rises through the gap, the defect's charge goes from +1 to −1. (+1/−1) lies 0.76 eV above the valence-band top and 2.74 eV below the conduction-band bottom. It takes more than one electron at once (negative U), and there the charge 0 lies 0.43 eV higher.", "Counting from the valence-band top, the study from r²SCAN's energies, in the same gap, has (+1/−1) at 0.71 eV.", "At a charge of −1, it has 6 S at 2.54 to 2.75 Å, where Mg had 6 S at 2.56 to 2.66 Å. At a charge of +1, it has 6 S at 2.38 to 2.82 Å, where Mg had 6 S at 2.56 to 2.66 Å, and lies 0.5 Å off the site, and 2 S atoms have moved 0.8 to 0.9 Å off their sites, and two S have formed a bond of 2.06 Å.", "HSE06 often makes so wide a gap too narrow, by a few tenths of an eV or, in the widest, by over 2 eV, so levels may lie further from one edge or both than is given, and one just inside the true gap may be missed."]}, "run_times": {"this_property": ["Our DFT code, r²SCAN single point (28 atoms, 18 k-points): 12 s on 4 vCPUs (AMD EPYC).", "Our DFT code, HSE06 single point with band energies (28 atoms, 18 k-points, bands at 1 k-point): 98 s on 32 vCPUs (AMD EPYC).", "Our DFT code, r²SCAN single point with band energies (28 atoms, 32 k-points, bands at 4 k-points): 22 s on 4 vCPUs (AMD EPYC).", "Our DFT code, r²SCAN DFPT Γ-point phonons, permittivity and Born charges with their ground state (28 atoms, 36 k-points, further k-points of its own for the field's response): 2.9 min on 16 vCPUs (AMD EPYC).", "pydefect, finite-size charge corrections, 27 runs: 2 to 4 s each on 4 vCPUs (AMD EPYC), summing to 67 s.", "Its runs, timed or not, include those on the perfect crystal, and the semilocal search for the defect's structures."]}}